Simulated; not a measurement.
{"formula": "YPdCu2Ga4", "space_group": "R-3m", "property": "relaxed structure and formation energy", "method": {"name": "r²SCAN", "program": "dft", "known_error": "On alloys and other crystals with few anions or none in our tests, it missed measured formation enthalpies by 0.05 eV per atom and volumes by 1.5% on average. Its competing phases and elements may have used any of our builds. Put on one zero, their energies agreed within 0.13 meV per atom in nine of ten, but about one magnetic run in fifty ended in another state."}, "notes": ["The hull is built from a list of measured and predicted phases of these elements, in the same method. Most of those were relaxed by a learned potential and then loosely by DFT, which in a few left the potential's cell as it was.", "In our tests the cohesive energies of 22 transition metals missed by 0.4 eV per atom on average, and a compound carries its elements' errors in proportion.", "The states at the Fermi level are averaged over about 0.1 eV.", "A label such as Ga1 counts that element's sites, in the structure's order.", "The formation energy is relative to hcp Y (ferromagnetic in r²SCAN, unlike the real metal; the moments lower that metal by about 40 meV per Y atom), fcc Pd (ferromagnetic in r²SCAN, unlike the real metal; the moments lower that metal by about 10 meV per Pd atom), fcc Cu and α-Ga.", "Our list of phases has no other structure of this formula, so none was compared."], "values": {"formation_energy_eV_per_atom": -0.416, "energy_above_hull_meV_per_atom": 103, "cohesive_energy_eV_per_atom": 3.84, "band_gap_eV": 0.0, "states_at_fermi_level_per_eV_per_atom": 0.33, "unenhanced_sommerfeld_coefficient_mJ_per_K2_per_mol_of_atoms": 0.79, "density_g_per_cm3": 7.62, "volume_Å3_per_atom": 16.38, "magnetic_order": "none", "dimensions_of_bonding": 3, "is_polar": false, "nearest_neighbours_Å": {"Cu–Ga": 2.49, "Pd–Ga": 2.64, "Y–Ga": 2.98}, "neighbours": {"Y": "8 Ga (6 at 2.98 and 2 at 3.31 Å) and 6 Cu at 3.45 Å", "Pd": "8 Ga at 2.64 Å and 6 Cu at 3.07 Å", "Cu": "7 Ga (3 at 2.49, 3 at 2.52 and 1 at 3.05 Å), 3 Pd at 3.07 Å and 3 Y at 3.45 Å", "Ga1": "4 Cu (3 at 2.52 and 1 at 3.05 Å), 3 Pd at 2.64 Å, 3 Ga at 2.83 Å and 1 Y at 3.31 Å [3 more Ga at 3.27 Å]", "Ga2": "3 Cu at 2.49 Å, 1 Pd at 2.64 Å, 3 Ga at 2.83 Å and 3 Y at 2.98 Å"}, "lowest_mixture_of_other_formulas": [{"formula": "Y2Cu3Ga5", "space_group": "Ibam", "share_of_atoms": 0.417, "formation_energy_eV_per_atom": -0.536, "structure_is_from": "Alexandria"}, {"formula": "YCu6Ga6", "space_group": "Immm", "share_of_atoms": 0.271, "formation_energy_eV_per_atom": -0.304, "structure_is_by_analogy": true}, {"formula": "PdGa", "space_group": "P2_13", "share_of_atoms": 0.215, "formation_energy_eV_per_atom": -0.656, "structure_is_from": "the Materials Project"}, {"formula": "Y6Pd5Ga17", "space_group": "C2/m", "share_of_atoms": 0.097, "formation_energy_eV_per_atom": -0.747, "structure_is_from": "the Materials Project"}], "energy_above_that_mixture_meV_per_atom": 103}, "structure": {"cell": {"a": 4.136, "c": 26.535}, "sites": [["Y", "3a", 0, 0, 0], ["Pd", "3b", 0, 0, 0.5], ["Cu", "6c", 0, 0, 0.2395], ["Ga", "6c", 0, 0, 0.1247], ["Ga", "6c", 0, 0, 0.4005]], "relaxed_in": "r²SCAN", "before_relaxation": {"source": "a calculated one from the Alexandria database", "space_group": "R-3m", "cell": {"a": 4.19, "c": 26.667}, "sites": [["Y", "3a", 0, 0, 0], ["Pd", "3b", 0, 0, 0.5], ["Cu", "6c", 0, 0, 0.2427], ["Ga", "6c", 0, 0, 0.126], ["Ga", "6c", 0, 0, 0.3993]]}}, "notes_on_the_results": {"notes": ["DFT reaches this structure both by itself and after a learned potential has taken the relaxation's first steps. No distortion of lower symmetry was looked for, except any that an order of spins or orbitals brings, so the crystal may be unstable against one.", "No lower state came from starting with parallel spins."]}, "run_times": {"relaxation_and_ground_state": ["The learned potential PET-MAD, first guess at the structure, which DFT may not use (8 atoms): 13 s on 4 vCPUs (AMD EPYC).", "r²SCAN single point, 6 runs (8 atoms): from 11 s (100 k-points, spin-polarised) to 33 s (338 k-points, spin-polarised, light settings) on 4 vCPUs (Intel Xeon), summing to 2.0 min.", "r²SCAN relaxation, 2 runs (8 atoms): 9 s (392 k-points, 7 steps) and 11 s (722 k-points, 4 steps) on 16 vCPUs (Intel Xeon).", "r²SCAN relaxation (8 atoms, 121 k-points, 5 steps): 19 s on 4 vCPUs (Intel Xeon).", "r²SCAN single point with band energies (8 atoms, 432 k-points, bands at 208 k-points): 11 s on 16 vCPUs (Intel Xeon).", "Together these used 18 vCPU-minutes."]}}